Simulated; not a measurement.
{"formula": "MnFeF4", "space_group": "P2_1/c", "property": "magnetic ordering temperature, exchange couplings and magnons", "method": {"name": "r²SCAN+U (U = 1.7 eV on Mn and 2.5 eV on Fe) fit to collinear orders' energies, with a classical Monte Carlo", "program": "The DFT code and UppASD 6.0.2", "known_error": "On oxides and fluorides with a U it was mostly too low, and came within a quarter of the measured ordering temperature for 7 of 9 in our first test but only 1 of 11 in a second, where it gave 0.1 to 2 times the measured one, and it was far too high for a ferromagnetic iodide."}, "notes": ["The couplings are from the energies of collinear orders, with the relaxed crystal held. 27 runs were made, in cells of up to 24 atoms. The k-meshes have 32 to 64 points.", "The magnons are from linear spin-wave theory without anisotropy.", "The Curie–Weiss temperature is much rougher than an ordering temperature, and can have the wrong sign where couplings compete.", "A coupling's neighbours are the number of such pairs that an atom of its first site has, on average.", "With a U the couplings and magnons may still be too strong. Classical spins order too low, which can hide that in the temperature.", "The remaining notes are on the crystal's structure and ground state.", "In our tests on five chlorides and bromides, the gap in r²SCAN with a U was up to 1.5 eV too narrow. We have tested no fluoride, whose gap may be several eV too narrow.", "r²SCAN+U can choose the wrong magnetic order, or give one to a crystal that really has none."], "structure": {"cell": {"a": 5.828, "b": 4.805, "c": 5.832, "beta": 110.69}, "sites": [["Mn", "2a", 0, 0, 0], ["Fe", "2d", 0.5, 0, 0.5], ["F", "4e", 0.1529, 0.1883, 0.3489], ["F", "4e", 0.3533, 0.7039, 0.6501]], "relaxed_in": "r²SCAN+U (U = 1.7 eV on Mn and 2.5 eV on Fe)", "starting_structure": "a guess, made by putting other elements into another crystal's structure, and relaxing or resizing it with learned potentials"}, "values": {"neel_temperature_K": 60, "mean_field_temperature_K": 80, "curie_weiss_temperature_K": -75, "model_keeps_the_order": true, "magnon_bandwidth_meV": 11, "fastest_magnon_speed_km_per_s": 3.1, "slowest_magnon_speed_km_per_s": 2.3, "mean_spins_with_what_they_induce_μB": {"Mn": 5.0, "Fe": 4.0}, "chief_couplings": [{"pair": "Mn–Fe", "distance_Å": 3.32, "neighbours": 2, "spins": "parallel", "J_meV": 0.67}, {"pair": "Mn–Fe", "distance_Å": 3.78, "neighbours": 2, "spins": "opposed", "J_meV": -3.26}, {"pair": "Mn–Fe", "distance_Å": 3.78, "neighbours": 2, "spins": "opposed", "J_meV": -1.97}, {"pair": "Mn–Fe", "distance_Å": 4.8, "neighbours": 2, "spins": "parallel", "J_meV": -0.11}, {"pair": "Mn–Fe", "distance_Å": 5.84, "neighbours": 2, "spins": "parallel", "J_meV": -0.19}, {"pair": "Mn–Fe", "distance_Å": 6.02, "neighbours": 2, "spins": "opposed", "J_meV": 0.03}, {"pair": "Mn–Mn", "distance_Å": 3.78, "neighbours": 4, "spins": "opposed", "J_meV": -2.51}, {"pair": "Mn–Mn", "distance_Å": 5.83, "neighbours": 2, "spins": "parallel", "J_meV": -0.07}, {"pair": "Mn–Mn", "distance_Å": 6.02, "neighbours": 4, "spins": "opposed", "J_meV": 0.02}, {"pair": "Fe–Fe", "distance_Å": 3.78, "neighbours": 4, "spins": "opposed", "J_meV": -2.38}, {"pair": "Fe–Fe", "distance_Å": 5.83, "neighbours": 2, "spins": "parallel", "J_meV": -0.11}, {"pair": "Fe–Fe", "distance_Å": 6.02, "neighbours": 4, "spins": "opposed", "J_meV": 0.02}]}, "ground_state": {"method": "r²SCAN+U", "program": "dft", "energy_above_hull_meV_per_atom": 2, "magnetic_order": "antiferromagnetic"}, "notes_on_the_results": {"notes": ["They are fitted to E = −Σ J e·e over pairs of unit vectors, so a positive J favours parallel spins. There are 16 couplings, out to 6.0 Å, which take in those of longer bonds. Of the couplings, 4 are too small to tell from none, and taken as none. The fit has no separate term for 2 bonds within that reach, the shortest at 5.84 Å, so their couplings are either missing or taken in by others. The fit misses the energies by 0.02 meV per spin, where those energies span 20 meV per spin.", "All of one atom's couplings add up to: Mn +21.0, Fe +20.3 meV. In such a sum each counts as positive where it favours this order. In the model, parallel spins lie 20 meV per spin above this order, with the structure held.", "In the model this order is stable against every small turn, so no spiral, canting or other order lies lower.", "With the same couplings, quantum spins that all had one S would have mean-field and Curie–Weiss temperatures (S + 1)/S times as large as these classical ones. But the model's moments differ in size, and if the real spins do too, no such factor holds."]}, "run_times": {"this_property": ["r²SCAN+U single point, 26 runs (spin-polarised): from 27 s (12 atoms, 64 k-points) to 87 s (24 atoms, 32 k-points) on 4 vCPUs (Intel Xeon), summing to 22 min.", "r²SCAN+U single point (24 atoms, 32 k-points, spin-polarised): 24 s on 16 vCPUs (Intel Xeon).", "UppASD, classical Heisenberg Monte Carlo temperature scan with the model's ground state and spin waves (4 spins and 44 couplings per cell, supercells of some thousands of spins): 19 s on 16 vCPUs (Intel Xeon).", "Together these used 1.7 vCPU-hours."]}}